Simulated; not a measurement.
{"formula": "Ag2FeGeSe4", "space_group": "Pmn2_1", "property": "a calculation that gave no result", "of": {"calculation": "the dielectric response"}, "method": {"name": "the dielectric response, for the crystal as relaxed in r²SCAN", "program": "dft"}, "notes": ["Perturbation theory here doesn't take r²SCAN with spin. So this calculation moves atoms for the vibrations and the Born charges, and takes the electronic permittivity from HSE06, or failing that from PBEsol. It also repeats the whole in PBEsol, for comparison.", "The remaining notes are on the crystal's structure and ground state.", "r²SCAN can choose the wrong magnetic order, or give one to a crystal that really has none."], "caution": "The crystal's structure or ground state is in some doubt; see the notes after the results.", "structure": {"cell": {"a": 7.962, "b": 7.293, "c": 6.824}, "sites": [["Ag", "4b", 0.2431, 0.1775, 0], ["Fe", "2a", 0, 0.3468, 0.4731], ["Ge", "2a", 0, 0.6626, 0.9816], ["Se", "2a", 0, 0.3674, 0.8316], ["Se", "2a", 0, 0.6487, 0.3323], ["Se", "4b", 0.2526, 0.1713, 0.3828]], "relaxed_in": "r²SCAN", "starting_structure": "a calculated one from the Materials Cloud three-dimensional crystals database, as copied in the data set Massive Atomic Diversity"}, "ground_state": {"method": "r²SCAN", "program": "dft", "energy_above_hull_meV_per_atom": 19, "magnetic_order": "antiferromagnetic"}, "notes_on_the_results": {"notes": ["It was stopped before it finished.", "The remaining notes are on the crystal's structure and ground state.", "Without a U, the gap in r²SCAN of a compound with moments on an open d shell can be several times too narrow."]}, "run_times": {"this_calculation": ["r²SCAN finite-difference Γ-point phonons with their ground state, unfinished (32 atoms, 54 k-points, spin-polarised): 6.0 h on 16 vCPUs (AMD EPYC)."]}}